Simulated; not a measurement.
{"formula": "La2ScCu", "space_group": "P4mm", "property": "orbital make-up of the electronic states", "method": {"name": "r²SCAN, with Löwdin's projections of the states", "program": "our DFT code", "known_error": "In our tests on 61 crystals, our DFT code and VASP agreed within 0.05 eV on a centre and 1 point on a share nine times in ten, but another choice of orbitals often changes a share by 10 to 60% of itself, and typically moves a centre by 0.1 eV, or by 0.3 for an early metal's d and 0.7 for a metal's p."}, "notes": ["Our DFT code projects the states on free atoms' orbitals, made orthogonal by Löwdin's method, and our own script averages over energy, so counts and shares are approximate.", "A shell's centre is the mean energy of the middle 80% of its filled states, over all its element's atoms, and its marks are the means around their 10% and 90% points. Its count includes its share of the bonds, so a formally empty shell has one too.", "Energies are from the Fermi level, and states are counted down to −12 eV, or −17 for La 5d and Sc 3d. A shell may have gaps between its marks, so its centre is a mean and needn't be a level. Weight in a distant band can pull a mark far out, and the centre too.", "Densities of states are of both spins, and are converged to about 5%, except beside narrow peaks and in dips. Those at the Fermi level are averaged over about 0.1 eV, so beside a steep edge they take in its tail.", "The rest of the states lies in shells that aren't named, such as most elements' outer s, or in no orbital, as between the atoms. Most metals' empty p shells aren't projected on, so their neighbours' counts and shares take in part of that weight.", "The d shells of La and Sc are wide enough to take in part of the neighbours' states, so their weight in the filled states and at the Fermi level can be too high.", "The f shell of La is empty in the free atom, so its count is mixed in from other states, and its weight in the filled states and at the Fermi level depends much on the projection."], "caution": "The crystal's structure or ground state is in some doubt; see the notes after the results.", "structure": {"cell": {"a": 3.491, "c": 8.85}, "sites": [["La", "1a", 0, 0, 0], ["La", "1b", 0.5, 0.5, 0.337], ["Sc", "1a", 0, 0, 0.6269], ["Cu", "1b", 0.5, 0.5, 0.7698]], "relaxed_in": "r²SCAN", "starting_structure": "a calculated one from the Alexandria database"}, "values": {"filled_shells": {"La 5d": {"electrons_per_atom": 2.5, "centre_eV": -1.05, "lower_mark_eV": -3.0, "upper_mark_eV": -0.2}, "La 4f": {"electrons_per_atom": 0.1, "centre_eV": -0.7, "lower_mark_eV": -2.6, "upper_mark_eV": -0.1}, "Sc 3d": {"electrons_per_atom": 1.8, "centre_eV": -1.25, "lower_mark_eV": -3.5, "upper_mark_eV": -0.2}, "Cu 3d": {"electrons_per_atom": 9.7, "centre_eV": -3.16, "lower_mark_eV": -3.4, "upper_mark_eV": -2.7}}, "states_at_the_fermi_level_per_eV_per_atom": 1.1, "mean_states_per_eV_per_atom_in_ranges_from_the_fermi_level": {"−1.5 to 0 eV": 1.08, "−0.3 to 0 eV": 1.28, "0 to 0.3 eV": 1.1, "0 to 1.5 eV": 1.3}, "shares_at_the_fermi_level_percent": {"La 5d": 55, "Sc 3d": 22, "La 4f": 7, "Cu 3d": 2, "the rest": 14}, "states_at_the_fermi_level_per_eV_per_atom_of_its_element": {"La 5d": 1.2, "La 4f": 0.15, "Sc 3d": 0.98, "Cu 3d": 0.1}}, "ground_state": {"method": "r²SCAN", "program": "our DFT code", "energy_above_hull_meV_per_atom": 94, "magnetic_order": "antiferromagnetic"}, "notes_on_the_results": {"notes": ["Within 1.5 eV of the Fermi level the density of states, per eV and atom and averaged over about 0.1 eV, is highest (2.08) at the upper end of that range. Within 1.5 eV of the Fermi level it is lowest (0.81) at the lower end of that range.", "The remaining notes are on the crystal's structure and ground state.", "DFT often gives a metal weak moments that the real one lacks, so this one's may not be real."]}, "run_times": {"this_property": ["Our DFT code, r²SCAN single point with density of states, 2 runs (8 atoms, 300 k-points, 1,444-point k-mesh for the density of states, spin-polarised): 2.1 to 3.2 min each on 16 vCPUs."]}}